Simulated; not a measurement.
{"formula": "ZnAlF5·2H2O", "space_group": "Imma", "property": "electronic permittivity and Born charges", "method": {"name": "HSE06 perturbation theory, with the ions held, on the structure from r²SCAN", "program": "dft", "known_error": "In our tests of HSE06 on 19 crystals without moments, the electronic permittivity was typically 2% from the measured one, and at worst 35% too low, but no tested crystal was molecular or hydrogen-bonded."}, "notes": ["The indices and the reflectance, at normal incidence, hold well below the gap and above the vibrations, and the polarisability is by Clausius and Mossotti's relation. A single permittivity is a mean over directions, and the single index and the reflectance follow from the mean electronic permittivity. The principal indices are listed lowest first, and the birefringence is their spread.", "Tensors have x along a and y in the plane of a and b, and a Born tensor is that of the atom at its site's listed position, with a row for each direction of the field. An element's sites are numbered in the structure's order.", "The structure's stability wasn't tested in HSE06.", "The remaining notes are on the crystal's structure and ground state.", "The gap in r²SCAN is typically 20 to 30% too narrow, by our tests."], "values": {"electronic_permittivity": 2.05, "refractive_index": 1.43, "principal_refractive_indices": [1.409, 1.437, 1.45], "birefringence": 0.041, "reflectance_below_the_gap": 0.032, "electronic_polarisability_Å3_per_formula_unit": 7.45, "electronic_permittivity_tensor": [[2.1, 0, 0], [0, 1.99, 0], [0, 0, 2.06]], "born_charges_e": [{"site": "Zn", "mean": 2.24, "tensor": [[2.3, 0, 0], [0, 2.14, -0.02], [0, -0.03, 2.28]]}, {"site": "Al", "mean": 3.0, "tensor": [[3.0, 0, 0.05], [0, 3.15, 0], [0.08, 0, 2.87]]}, {"site": "O", "mean": -0.98, "tensor": [[-1.05, 0, 0], [0, -0.77, 0.1], [0, 0.13, -1.12]]}, {"site": "H", "mean": 0.55, "tensor": [[0.71, 0.09, -0.25], [0.1, 0.41, -0.04], [-0.31, -0.04, 0.53]]}, {"site": "F1", "mean": -1.07, "tensor": [[-1.62, 0, 0], [0, -0.82, 0], [0, 0, -0.79]]}, {"site": "F2", "mean": -1.1, "tensor": [[-1.1, -0.18, 0.04], [-0.18, -1.14, -0.32], [0.02, -0.31, -1.06]]}]}, "structure": {"cell": {"a": 7.183, "b": 10.399, "c": 6.44}, "sites": [["Zn", "4a", 0, 0, 0], ["Al", "4c", 0.25, 0.25, 0.25], ["O", "8h", 0, 0.0687, 0.7067], ["H", "16j", 0.1082, 0.0905, 0.6231], ["F", "4e", 0, 0.25, 0.3131], ["F", "16j", 0.2131, 0.1277, 0.0571]], "relaxed_in": "r²SCAN", "starting_structure": "a calculated one from the Materials Project"}, "ground_state": {"method": "r²SCAN", "program": "dft", "energy_above_hull_meV_per_atom": 0, "magnetic_order": "none"}, "run_times": {"this_property": ["HSE06 single point (26 atoms, 16 k-points): 14 s on 16 vCPUs (AMD EPYC).", "HSE06 DFPT permittivity and Born charges with their ground state (26 atoms, 16 k-points, further k-points of its own for the field's response): 66 s on 16 vCPUs (AMD EPYC).", "Together these used 21 vCPU-minutes."]}}